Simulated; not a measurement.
{"formula": "Sr2Pt3Zn6", "space_group": "P-62m", "property": "optical response and colour of a metal", "method": {"name": "r²SCAN", "program": "dft", "known_error": "In our tests on 21 metals, its reflectance near 633 nm missed the measured one by 4 percentage points in the median, but by 19 to 28 in copper, TiN and AuAl₂, and in an earlier test by 38 in VN."}, "notes": ["The spectrum is that of independent particles, without local fields or spin–orbit coupling. The free electrons' damping isn't calculated, but taken as 0.1 eV. The transitions between bands are smeared by 0.1 eV, and their lifetimes, which would smooth peaks and dips, are left out.", "A reflectance is a flat surface's at normal incidence, and the colour is that of its mirror reflection in daylight. They and ε are means over polarisations. The film is free-standing and has that mean ε, and the sunlight is AM1.5G. The sphere is far smaller than the wavelength, and a value for a range is a mean over photon energy.", "The lowest plasmon is taken as the first energy at which ε₁ rises through zero with an ε₂ under 2, or under 5 if that zero is sharp. The strongest peak of energy loss can lie far higher."], "values": {"unscreened_plasma_energy_of_free_electrons_eV": 5.07, "least_unscreened_plasma_energy_over_polarisations_eV": 4.85, "polarisation_of_plasmon_and_onset": "none, as they are those of the mean ε", "lowest_plasmon_eV": 6.79, "interband_onset_eV": null, "reflectance_percent": {"450 nm": 60, "550 nm": 63, "633 nm": 67, "650 nm": 68}, "permittivity_at_633_nm": {"ε1": -11, "ε2": 14}, "interband_ε2": {"0.5 eV": 80, "0.75 eV": 48, "1 eV": 26, "1.25 eV": 29, "1.5 eV": 27, "2 eV": 14, "3 eV": 7.9, "5 eV": 4.2}, "plasmonic_quality_−ε1/ε2_at_633_nm": 0.76, "colour_CIELAB": {"L*": 83, "a*": 0, "b*": 3, "C*": 3}, "sunlight_absorbed_by_an_opaque_piece_percent": 32, "daylight_through_a_10_nm_film_percent": 29, "width_of_hyperbolic_range_eV": 0.0, "absorption_of_a_small_sphere_in_water_um2_per_um3": {"400 to 700 nm": 22, "700 to 1350 nm": 4.4}, "mean_interband_ε2_from_800_to_2500_nm": 38}, "structure": {"cell": {"a": 7.73, "c": 4.178}, "sites": [["Sr", "2c", "1/3", "2/3", 0], ["Pt", "3g", 0.3744, 0, 0.5], ["Zn", "3f", 0.189, 0, 0], ["Zn", "3g", 0.712, 0, 0.5]], "relaxed_in": "r²SCAN", "starting_structure": "a calculated one from the Alexandria database"}, "ground_state": {"method": "r²SCAN", "program": "dft", "energy_above_hull_meV_per_atom": 71, "magnetic_order": "none"}, "notes_on_the_results": {"notes": ["The free electrons' plasma energy is 5.07 eV (5.2 across c and 4.9 along c). With the transitions between bands, the lowest plasmon lies at 6.79 eV, where the mean ε₁ rises through zero and ε₂, with the free electrons' part, is 1.8. By axis, the lowest plasmons are: 6.90 eV across c and 6.63 eV along c.", "The mean ε₂ of the transitions between bands is already over 1 at 0.3 eV, the lowest energy that is looked at, so no onset is given. A clear window, in which it stays under 1 just above the plasmon, is looked for only where the plasmon lies under 5 eV.", "At 633 nm, depending on the polarisation, it reflects 64% across c and 71% along c, a contrast of 7 points.", "The absorption of a small sphere of it in water has no strong, clear peak between 0.5 and 5 eV, but rises to 112 μm² per μm³ by 5 eV. The sphere's plasmon needs ε₁ near −3.5 and a small ε₂.", "From 6.64 eV to 6.89 eV, ε₁ is negative for one polarisation and positive for another. But to count as hyperbolic it has to be larger in size than ε₂ in both, and no such range is 0.05 eV wide. Within that stretch it comes nearest at 6.73 eV, where ε is −0.36 + 1.9i across c and 0.32 + 1.7i along c."]}, "run_times": {"this_property": ["r²SCAN single point with independent-particle optics (11 atoms, 396 k-points, 163 bands, k·p interpolation between the k-points): 2.5 min on 4 vCPUs (AMD EPYC)."]}}